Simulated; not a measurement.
{"formula": "CaPdSi", "space_group": "P2_1/c", "property": "dilute substitutional solute", "of": {"solute": "Cu"}, "method": {"name": "r²SCAN supercell, relaxed in a fixed cell and corrected for its strain", "program": "dft", "known_error": "In pure non-magnetic metals, plain r²SCAN missed 22 measured heats of solution by 0.13 eV on average and up to 0.5, 32 changes of volume by 0.6 Å³ and up to 3.8, with transition metals' the worst, and 18 bindings with a vacancy by 0.07 eV and up to 0.2, and all three heats at saturation were 0.3 to 0.7 eV too high; no compound was checked."}, "notes": ["One atom of Cu took the place of one of Pd or Si or Ca in a supercell of 48 atoms that repeats every 9.7 Å, and the atoms were relaxed in the fixed cell. Each of three unlike sites was calculated."], "caution": "The crystal's structure or ground state is in some doubt; see the notes after the results.", "structure": {"cell": {"a": 5.883, "b": 5.752, "c": 7.767, "beta": 116.54}, "sites": [["Ca", "4e", 0.2038, 0.1284, 0.3845], ["Pd", "4e", 0.3862, 0.6121, 0.3119], ["Si", "4e", 0.2184, 0.6191, 0.5464]], "relaxed_in": "r²SCAN", "starting_structure": "a calculated one from the Materials Project"}, "values": {"replaces": "Pd", "heat_of_solution_from_its_element_eV": 0.15, "chemical_potential_of_the_replaced_atom_for_that_heat_from_its_element_eV": -1.19, "heat_of_solution_at_saturation_eV": 0.35, "change_of_volume_Å3_per_solute_atom": -1.7}, "ground_state": {"method": "r²SCAN", "program": "dft", "energy_above_hull_meV_per_atom": 7, "magnetic_order": "none"}, "notes_on_the_results": {"notes": ["Its heat of solution on Pd is 0.15 eV, counted from fcc Cu (space group Fm-3m). That is for the growth of the host that favours the solute most, with a chemical potential, counted from the element at 0 K, of −1.19 eV for Pd, in equilibrium with solid Ca₂PdSi₃ (structure by analogy), solid Ca₅Pd₆Si₆ (structure by analogy) and solid Ca₄Pd₄Si₃ from the Materials Project. The heat would be 0.43 eV on Si and 1.68 eV on Ca, in the growth that favours each. At saturation the heat on Pd is 0.35 eV, with chemical potentials, counted from the elements at 0 K, of −0.20 eV for Cu and −1.19 eV for Pd, in equilibrium with solid Ca₂PdSi₃ (structure by analogy) and solid Ca₂CuSi₃ (structure by analogy). That heat depends on how stable solid Ca₂PdSi₃ and solid Ca₂CuSi₃ really are, for which only a predicted structure was used. The higher the heat at saturation, the less dissolves.", "With the Cu on Pd, relaxing moves the nearest atoms: 3 Si by 0.04 Å inwards on average. The Cu ends 0.03 Å off the site, and as nearest neighbours has 3 Si at 2.35 to 2.42 Å. By the cell's stress and the host's bulk modulus, each atom of Cu would shrink the crystal by 1.7 Å³, or 8% of a mean atom's volume. The Cu has next to no moment.", "On Si the Cu would change the volume by −1.5 Å³, and has 1 Si at 2.48 Å, 3 Pd at 2.59 to 2.65 Å and 2 Ca at 2.92 Å. On Ca it would change the volume by −10.0 Å³, ends 0.89 Å off the site, and has 2 Si at 2.42 to 2.46 Å and 1 Pd at 2.71 Å.", "No site between the atoms was calculated. Each cell was relaxed again after the Cu had been pushed 0.3 Å off its place, so that no symmetry could hold it. That gained no more than 0.02 eV. A lower form may still have been missed. Zero-point motion and the entropy of vibrations are left out.", "The remaining notes are on the crystal's structure and ground state.", "Learned potentials relaxed some other structures of this formula and put them higher, and DFT didn't calculate them, so one may still be lower."]}, "run_times": {"this_property": ["Choice of a supercell: 4 s on 16 vCPUs (AMD EPYC).", "r²SCAN single point, 9 runs: from 15 s (12 atoms, 576 k-points) to 2.9 min (48 atoms, 144 k-points) on 16 vCPUs, summing to 12 min.", "r²SCAN relaxation in a fixed cell, 9 runs (48 atoms, 18 k-points): from 33 s (4 steps) to 90 s (5 steps) on 16 vCPUs, summing to 8.2 min.", "Together these used 5.4 vCPU-hours.", "Its runs, timed or not, include those on the perfect crystal, but not any shared ones behind its elements' energies and its competing phases."]}}